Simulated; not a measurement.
{"formula": "KCaIrH6", "space_group": "F-43m", "property": "orbital make-up of the electronic states", "method": {"name": "r²SCAN, with Löwdin's projections of the states", "program": "our DFT code", "known_error": "In our tests on 61 crystals, our DFT code and VASP agreed within 0.05 eV on a centre and 1 point on a share nine times in ten, but another choice of orbitals often changes a share by 10 to 60% of itself, and typically moves a centre by 0.1 eV, or by 0.3 for an early metal's d and 0.7 for a metal's p."}, "notes": ["Our DFT code projects the states on free atoms' orbitals, made orthogonal by Löwdin's method, and our own script averages over energy, so counts and shares are approximate.", "A shell's centre is the mean energy of the middle 80% of its filled states, over all its element's atoms, and its marks are the means around their 10% and 90% points. Its count includes its share of the bonds, so a formally empty shell has one too.", "Energies are from the valence-band top, and states are counted down to −12 eV, or −17 for K 3p. A shell may have gaps between its marks, so its centre is a mean and needn't be a level. Weight in a distant band can pull a mark far out, and the centre too.", "The shares of the highest filled and the lowest empty state are means over any states that are degenerate with them. Those within 0.3 eV can differ, since a flatter band nearby can outweigh that state.", "The rest of the states lies in shells that aren't named, such as most elements' outer s, or in no orbital, as between the atoms. Most metals' empty p shells aren't projected on, so their neighbours' counts and shares take in part of that weight.", "The empty d shell of Ca is projected on for the shares, and not for the counts.", "The d shell of Ca is wide enough to take in part of the neighbours' states, so its weight in the filled states can be too high.", "These states are calculated without spin–orbit coupling, which would split Ir 5d.", "The remaining notes are on the crystal's structure and ground state.", "The gap in r²SCAN is typically 20 to 30% too narrow, by our tests.", "With spin–orbit coupling a gap in r²SCAN is usually too narrow, so it needn't be nearer the real one than the gap without."], "structure": {"cell": {"a": 7.52}, "sites": [["K", "4a", 0, 0, 0], ["Ca", "4b", 0.5, 0.5, 0.5], ["Ir", "4c", 0.25, 0.25, 0.25], ["H", "24g", 0.0276, 0.25, 0.25]], "relaxed_in": "r²SCAN", "starting_structure": "a calculated one, made by putting other elements into a structure from the Materials Project or the Crystallography Open Database and relaxing it with the learned potential PET-OMat"}, "values": {"filled_shells": {"K 3p": {"electrons_per_atom": 6.0, "centre_eV": -11.4, "lower_mark_eV": -11.5, "upper_mark_eV": -11.3}, "Ir 5d": {"electrons_per_atom": 8.2, "centre_eV": -1.0, "lower_mark_eV": -3.9, "upper_mark_eV": 0.0}, "H 1s": {"electrons_per_atom": 1.3, "centre_eV": -2.1, "lower_mark_eV": -4.9, "upper_mark_eV": -0.7}}, "shares_within_0.3_eV_of_the_valence_band_top_percent": {"Ir 5d": 91, "H 1s": 4, "Ca 3d": 2, "the rest": 2}, "shares_within_0.3_eV_of_the_conduction_band_bottom_percent": {"Ca 3d": 32, "Ir 5d": 31, "H 1s": 25, "the rest": 12}, "shares_of_the_highest_filled_state_percent": {"Ir 5d": 93, "H 1s": 3, "Ca 3d": 2, "the rest": 2}, "shares_of_the_lowest_empty_state_percent": {"Ir 5d": 33, "Ca 3d": 30, "H 1s": 26, "the rest": 11}}, "ground_state": {"method": "r²SCAN", "program": "our DFT code", "energy_above_hull_meV_per_atom": 54, "magnetic_order": "none"}, "notes_on_the_results": {"notes": ["The highest energy at which K 3p holds most of the states is −11.32 eV, and the next band begins 5.30 eV above that.", "The remaining notes are on the crystal's structure and ground state.", "The crystal lies 54 meV per atom above another structure of this formula, one from our own calculations in space group P4/nmm."]}, "run_times": {"this_property": ["Our DFT code, r²SCAN single point with density of states, 2 runs (9 atoms, 6×6×6 k-mesh, 13×13×13 k-mesh for the density of states): 22 to 23 s each on 4 vCPUs (Intel Xeon).", "Of these, the runs added for the analysis of the shells (methods run: r²SCAN) used 92 vCPU-seconds.", "Of these, the runs added for the analysis of the band edges (methods run: r²SCAN) used 88 vCPU-seconds.", "A calculation may also rest on runs that weren't added for it."]}}